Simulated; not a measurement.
{"step": "CH3CH2CH2* → CH3CHCH2* + H*", "face": "CoAl(110)", "about": "Part of a network of reactions for the thermal atomic layer deposition of CoAl on itself. The slab was cut from the crystal at rev-vdW-DF2's lattice (a = 2.839 Å), and is 6.2 Å thick, with its lowest 50% of atoms held and Al and Co outermost. It's the face that NiAl and RhAl have lowest in rev-vdW-DF2, and its surface energy is 5% above that of CoAl's own lowest, (210), at the middle of the film's range of chemical potentials. In rev-vdW-DF2's tests of this slab with Cl, CO and an adatom, a finer k-mesh than the energies' moved an energy of adsorption by up to 0.02 eV (0.8%), a wider cell (where the site was the same) by 0.006 eV (0.3%), and more held layers by 0.04 eV (1.9%), where the percentages are of those energies' mean size. The clean slab has no moment in rev-vdW-DF2, but r²SCAN+rVV10 has a magnetic state that is 41 meV an atom lower, which isn't used.", "method": "Plane-wave PAW DFT in our DFT code. rev-vdW-DF2 made the structures and vibrations, from starts that learned potentials proposed, and r²SCAN+rVV10, optB88-vdW and RPBE are single points on those structures. optB88-vdW is close kin to rev-vdW-DF2, so their agreement shows little, and RPBE has no dispersion, so it binds large fragments too weakly. A star marks what is adsorbed. Each fragment is alone in its cell on a clean face, where a film that grows is crowded and rough. Energies are electronic, with no zero-point energy unless they say so. The slab is Al32Co32, with its lowest 32 atoms held, in a cell of 0.91 nm² by 22.5 Å, with a dipole correction. Its k-mesh is 2×2 shifted for structures and 3×3 shifted for energies, which are extrapolated from a Gaussian smearing of 0.2 eV. Each energy had a search for lower electronic states. rev-vdW-DF2's also tested for a magnet, and the other methods have spin only where it found one. Wavenumbers are with the slab held still, so by the reduced mass the stretch of a bond to one of its atoms is too low, by up to about half where that atom is much the lighter. Reactants and products are each at their lowest found, and apart, from runs that aren't among those timed here. Atoms count as bonded within 1.22 times the sum of their covalent radii plus 0.1 Å, and hollows of different stacking aren't told apart.", "search": "The learned potential PET-MAD began 18 scans and 40 guesses with the bonds half made, and refined the lowest, which it also tried at 24 other places. Another learned potential climbed from 32 copies of the lowest tops. DFT tried 2 of the lowest paths, and a lower one may exist. Moves between sites and conformers are taken to be faster than the step. One calculator jumped between all these structures, which is the likely cause of any warning on its trajectory's energy.", "known_errors": ["Against 15 barriers of small molecules on Ru, Rh, Ir and NiAl, derived from measurements (three are those of functionals that match molecular beams, one of them RPBE), the mean absolute error was 0.41 eV (46% of the mean size) in rev-vdW-DF2, 0.50 (55%) in r²SCAN+rVV10, 0.35 (39%) in optB88-vdW and 0.16 (18%) in RPBE. On average rev-vdW-DF2 put the 7 from the gas 0.56 eV (77%) too low, the 5 splittings on the surface 0.29 eV (31%) too low and the 3 recombinations 0.28 eV (22%) too high. In rev-vdW-DF2, 29 differences between them of over 0.2 eV (0.87 on average) were 58% off, and 86% had the right sign. So rev-vdW-DF2 missed our pass mark (0.2 eV and 25%, with differences under 50% off and 85% right in sign). RPBE met it. Trends between faces are barely tested. No measured case had a halogen, a precursor or a large ligand, or was on Mo or a silicide.", "A random 162 steps were searched again on PET-MAD alone, about three times as hard and from another seed. In rev-vdW-DF2 its top was over 0.1 eV lower (about 14% of a typical barrier) in 24, and that much higher in 11. Only 10 of the lower ones were converged saddles that lead to the products, and those were at most 0.5 eV lower.", "As a test of the program alone, VASP made r²SCAN+rVV10 single points on the same structures for 1099 steps of smaller fragments without spin. Its barriers differed from our DFT code's by a mean 0.004 eV (0.6% of their mean size), and by at most 0.03."], "outcome": "The top is a saddle that was converged on DFT's forces, with a negative curvature along its mode. DFT relaxations from its two sides gave the structures before and after it. Those could stop at 0.05 eV/Å, so either may be a shelf and no true minimum.", "top_above_the_reactants_eV": {"rev-vdW-DF2": 0.1, "r²SCAN+rVV10": 0.06, "optB88-vdW": 0.21, "RPBE": 0.33, "range": "0.27 eV, 154% of their mean size (0.15 eV without RPBE)"}, "reaction_energy_eV": {"rev-vdW-DF2": -0.77, "r²SCAN+rVV10": -0.88, "optB88-vdW": -0.67, "RPBE": -0.52, "range": "0.36 eV, 51% of their mean size (0.21 eV without RPBE)", "signs": "agree"}, "rates": {"about": "By transition-state theory, at kT/h over the highest in free energy of the top and the two sides, with no tunnelling, diffusion or count of equivalent paths. Where two fragments meet, a constant is per site, and is to be multiplied by both coverages. The adsorbate's atoms vibrate harmonically on a rigid slab, with imaginary modes and those under 50 cm⁻¹ raised to that, which understates the entropy of what is loosely bound.", "°C": [200, 300, 400], "forward": {"rev-vdW-DF2_zero_point_change_to_the_top_eV": -0.11, "rev-vdW-DF2_prefactor_over_the_top_at_300_°C_per_s": "1.0e+12", "log10_rate_constant_per_s": {"rev-vdW-DF2": [12.1, 12.1, 12.1], "r²SCAN+rVV10": [12.5, 12.4, 12.4], "optB88-vdW": [10.9, 11.1, 11.3], "RPBE": [9.7, 10.1, 10.4], "range": [2.8, 2.3, 2.0], "range_without_RPBE": [1.6, 1.3, 1.1]}}, "backward": {"rev-vdW-DF2_zero_point_change_to_the_top_eV": 0.02, "rev-vdW-DF2_prefactor_over_the_top_at_300_°C_per_s": "5.7e+12", "log10_rate_constant_per_s": {"rev-vdW-DF2": [3.2, 4.9, 6.1], "r²SCAN+rVV10": [2.5, 4.3, 5.6], "optB88-vdW": [3.1, 4.8, 6.0], "RPBE": [3.5, 5.2, 6.3], "range": [1.0, 0.9, 0.7], "range_without_RPBE": [0.7, 0.6, 0.5]}}}, "in_rev-vdW-DF2": {"apart": {"CH3CH2CH2*": "C to 1 Al and 2 Co", "CH3CHCH2*": "C to 1 Al and 2 Co; H to 1 Co; C to 1 Co", "H*": "H to 2 Co"}, "along_the_path": {"before": {"eV_against_the_top_on_the_structures_mesh": -0.04, "parting_C4–H6_Å": 1.23, "bonded": "C to 1 Al and 2 Co; H to 1 Co (×2); C to 1 Co"}, "top": {"eV_against_the_top_on_the_structures_mesh": 0.0, "parting_C4–H6_Å": 1.44, "bonded": "C to 1 Al and 2 Co; H to 1 Co (×2); C to 1 Co"}, "after": {"eV_against_the_top_on_the_structures_mesh": -0.6, "parting_C4–H6_Å": 2.49, "bonded": "C to 1 Al and 2 Co; H to 1 Co; C to 1 Co; H to 1 Al and 2 Co"}}, "at_the_top": {"bonds_to_the_slab_Å": {"C1–Co(s)": [2.1, 2.15], "C1–Al(s)": [2.28], "H2–Co(s)": [1.8], "C4–Co(s)": [2.1], "H6–Co(s)": [1.56]}, "own_bonds_Å": {"C1–H2": 1.16, "C1–C4": 1.48, "C4–C7": 1.52}, "bader_charge_e": -0.57, "bader_charges_e": {"C1": -0.48, "C4": -0.07, "C7": 0.03}, "work_function_eV": {"clean": 5.0, "with_it": 4.14}, "d_band_centre_of_the_bonded_atoms_when_clean_eV": -0.72, "largest_move_of_a_slab_atom_Å": 0.26, "wavenumbers_cm-1": "672i 86 121 216 228 259 333 454 483 655 730 885 994 1001 1071 1102 1150 1180 1276 1331 1360 1431 1436 1780 2375 2823 2929 2954 2998 3015", "structure_Å": "C1 0.00 0.00 1.54; H2 -1.04 -0.48 1.69; H3 0.74 -0.68 2.01; C4 0.11 1.36 2.12; H5 -0.86 1.80 2.41; H6 0.56 2.41 1.25; C7 1.18 1.56 3.18; H8 0.86 1.07 4.12; H9 2.13 1.11 2.87; H10 1.35 2.63 3.39; Al(s) 1.31 -0.91 -0.09; Co(s) 0.41 1.42 0.05; Co(s) -1.21 -0.73 -0.09"}}, "run_times": ["a search for a fragment's poses with the learned potential PET-MAD (74 atoms): 581 s on 16 vCPUs (AMD EPYC).", "a search for a step's saddles with the learned potential PET-MAD (74 atoms): 1,073 s on 16 vCPUs (AMD EPYC).", "rev-vdW-DF2 search for a saddle and its ends in our DFT code, with the learned potential PET-MAD choosing the steps (74 atoms): 484 s on 16 vCPUs (AMD EPYC).", "rev-vdW-DF2 relaxation of a slab in our DFT code (64 atoms): 17 s on 16 vCPUs (AMD EPYC).", "rev-vdW-DF2 single point on a slab in our DFT code, with a search for lower electronic states, 3 runs (64 to 74 atoms): 11 to 711 s each on 16 vCPUs (AMD EPYC).", "r²SCAN+rVV10 single point on a slab in our DFT code, with a search for lower electronic states, 2 runs (64 to 74 atoms): 62 to 132 s each on 16 vCPUs (AMD EPYC).", "optB88-vdW single point on a slab in our DFT code, with a search for lower electronic states, 2 runs (64 to 74 atoms): 23 to 40 s each on 16 vCPUs (AMD EPYC).", "RPBE single point on a slab in our DFT code, with a search for lower electronic states, 2 runs (64 to 74 atoms): 15 to 30 s each on 16 vCPUs (AMD EPYC).", "searches for saddles and their ends with a learned potential, and not DFT (74 atoms): 15 s on one shared H100.", "rev-vdW-DF2 force constants of an adsorbate by finite differences in our DFT code, 2 runs (74 atoms): 374 to 424 s each on 16 vCPUs (AMD EPYC)."]}